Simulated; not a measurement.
{"formula": "AgH2Cl4", "space_group": "P-1", "property": "refractive index and optical absorption", "method": {"name": "r²SCAN+rVV10 by independent particles, moved to HSE06's gap, without excitons, local fields, phonons or spin–orbit coupling", "program": "dft", "known_error": "We have no test on magnets, and in our tests on 54 other crystals with direct gaps over 1.2 eV, it missed the refractive index measured below the gap by 3% on average."}, "notes": ["The onsets share the error of HSE06's gap. We have no test on such magnets, and in our tests on 44 magnetic insulators of 3d metals HSE06 missed the measured gap by 0.7 eV on average.", "The remaining notes are on the crystal's structure and ground state.", "Without a U, the gap in r²SCAN+rVV10 of a compound with moments on an open d shell can be several times too narrow.", "r²SCAN+rVV10 can choose the wrong magnetic order, or give one to a crystal that really has none."], "caution": "Some of these results are doubtful; see the notes after them.", "structure": {"cell": {"a": 3.589, "b": 6.558, "c": 6.843, "alpha": 65.07, "beta": 86.28, "gamma": 85.17}, "sites": [["Ag", "1a", 0, 0, 0], ["H", "2i", 0.2243, 0.5707, 0.7721], ["Cl", "2i", -0.0331, 0.7333, 0.7276], ["Cl", "2i", 0.5068, 0.7687, 0.235]], "relaxed_in": "r²SCAN+rVV10", "starting_structure": "a calculated one from the Alexandria database"}, "values": {"refractive_index_at_long_wavelengths": 2.09, "electronic_permittivity": 4.39, "refractive_index_at_589_nm": 1.52, "refractive_index_at_589_nm_by_polarisation": {"at 4° from a": 0.88, "at 4° from c": 1.73, "nearly perpendicular to the ac plane": 1.79}, "birefringence_at_long_wavelengths": 0.761, "birefringence_at_589_nm": 0.913, "abbe_number": null, "onset_of_direct_absorption_at_1_per_μm_eV": 1.64, "onset_above_band_gap_eV": 0.02, "onset_of_direct_absorption_at_10_per_μm_eV": 1.71, "direct_absorption_at_589_nm_per_μm": 0, "efficiency_of_an_ideal_solar_cell_0.5_μm_thick_by_direct_absorption_percent": 21.2}, "ground_state": {"method": "r²SCAN+rVV10", "program": "dft", "energy_above_hull_meV_per_atom": 21, "magnetic_order": "antiferromagnetic"}, "notes_on_the_results": {"notes": ["Every transition is moved up by 1.01 eV, which makes the least direct gap 1.63 eV, as in HSE06. That is also its band gap.", "The transition across r²SCAN+rVV10's least direct gap is forbidden or nearly so: its Kane energy 2|p|²/m is under 0.01 eV. No transition at that point up to 3.0 eV higher has a mean Kane energy of 1 eV. But absorption is strong just above that gap, so the transition across the least direct gap doesn't describe the edge.", "Some polarisation reaches 1 per μm at 1.63 eV, but from 2.07 to 2.33 eV none does, and only at 2.36 eV do they all. The first polarisation lies along a and the last at 46° from a, 46° apart. In between, the strongest absorption falls back to 0.00 per μm, at 2.10 eV.", "Up to 9 eV, the mean ε₂, smoothed by 0.1 eV, has peaks of 8.2 at 1.8 eV, 5.1 at 3.5 eV and 0.83 at 4.5 eV.", "The mean index rises by 1.5996 from 656 to 486 nm, for an Abbe number of 0.3, which doesn't count, since the crystal absorbs at or near those wavelengths.", "Sunlight (AM1.5G) offers 24.7 mA/cm² above the band gap of 1.63 eV, of which a film 500 nm thick on a mirror, with no reflection at its front, absorbs 17.5. With only the radiative loss of a perfect absorber with that gap, a film's efficiency would be 21.2%. That is as uncertain as the absorption near the edge.", "The shift exceeds the gap that it corrects, so the strength of the absorption near the edge is uncertain. Where that absorption is strong, the index is uncertain too, even at long wavelengths. In a magnet one shift for all transitions is crude, and those within an ion's own shell, which colour many such crystals, are missing. Its magnetic order, with its orbitals, has less symmetry than the given structure, and so adds to any difference between polarisations. Domains, or warmth, would average that part out. Local fields would lower the index and the absorption most for light polarised perpendicular to its chains.", "A weaker band lies below the main absorption, and the onset at 1 per μm may be either's.", "The remaining notes are on the crystal's structure and ground state.", "A non-collinear magnetic order, of which none was calculated, is likely to be lower.", "In its magnetic order, a distortion shifts atoms by up to 0.03 Å, which is averaged out in the structure that is given."]}, "run_times": {"this_property": ["HSE06 single point with band energies (28 atoms, 12 k-points, bands at 7 k-points, spin-polarised): 85 s on 16 vCPUs (Intel Xeon).", "r²SCAN+rVV10 single point with independent-particle optics (28 atoms, 96 k-points, 48-point k-mesh for the optics, 209 bands, k·p interpolation between the k-points, spin-polarised): 2.8 min on 16 vCPUs (Intel Xeon).", "r²SCAN+rVV10 single point with independent-particle optics (28 atoms, 96 k-points, 1 k-point for the optics, 40 empty bands, spin-polarised): 2.0 min on 16 vCPUs (Intel Xeon).", "Together these used 98 vCPU-minutes."]}}